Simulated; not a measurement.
{"formula": "Nb3IrPt2", "space_group": "P4/mmm", "property": "orbital make-up of the electronic states", "method": {"name": "r²SCAN, with Löwdin's projections of the states", "program": "our DFT code", "known_error": "In our tests on 61 crystals, our DFT code and VASP agreed within 0.05 eV on a centre and 1 point on a share nine times in ten, but another choice of orbitals often changes a share by 10 to 60% of itself, and typically moves a centre by 0.1 eV, or by 0.3 for an early metal's d and 0.7 for a metal's p."}, "notes": ["Our DFT code projects the states on free atoms' orbitals, made orthogonal by Löwdin's method, and our own script averages over energy, so counts and shares are approximate.", "A shell's centre is the mean energy of the middle 80% of its filled states, over all its element's atoms, and its marks are the means around their 10% and 90% points. Its count includes its share of the bonds, so a formally empty shell has one too.", "Energies are from the Fermi level, and states are counted down to −12 eV, or −17 for Nb 4d. A shell may have gaps between its marks, so its centre is a mean and needn't be a level. Weight in a distant band can pull a mark far out, and the centre too.", "Densities of states are of both spins, and are converged to about 5%, except beside narrow peaks and in dips. Those at the Fermi level are averaged over about 0.1 eV, so beside a steep edge they take in its tail.", "The rest of the states lies in shells that aren't named, such as most elements' outer s, or in no orbital, as between the atoms. Most metals' empty p shells aren't projected on, so their neighbours' counts and shares take in part of that weight.", "These states are calculated without spin–orbit coupling, which would split Ir 5d and Pt 5d."], "values": {"filled_shells": {"Nb 4d": {"electrons_per_atom": 4.2, "centre_eV": -2.58, "lower_mark_eV": -5.7, "upper_mark_eV": -0.4}, "Ir 5d": {"electrons_per_atom": 7.8, "centre_eV": -3.31, "lower_mark_eV": -5.3, "upper_mark_eV": -1.1}, "Pt 5d": {"electrons_per_atom": 8.8, "centre_eV": -4.08, "lower_mark_eV": -5.8, "upper_mark_eV": -2.0}}, "states_at_the_fermi_level_per_eV_per_atom": 0.61, "mean_states_per_eV_per_atom_in_ranges_from_the_fermi_level": {"−1.5 to 0 eV": 0.9, "−0.3 to 0 eV": 0.74, "0 to 0.3 eV": 0.53, "0 to 1.5 eV": 0.67}, "shares_at_the_fermi_level_percent": {"Nb 4d": 70, "Pt 5d": 11, "Ir 5d": 7, "the rest": 12}, "states_at_the_fermi_level_per_eV_per_atom_of_its_element": {"Nb 4d": 0.85, "Ir 5d": 0.26, "Pt 5d": 0.2}}, "structure": {"cell": {"a": 2.821, "c": 12.109}, "sites": [["Nb", "1a", 0, 0, 0], ["Nb", "2g", 0, 0, 0.34], ["Ir", "1d", 0.5, 0.5, 0.5], ["Pt", "2h", 0.5, 0.5, 0.1675]], "relaxed_in": "r²SCAN", "starting_structure": "a calculated one from the Alexandria database"}, "ground_state": {"method": "r²SCAN", "program": "our DFT code", "energy_above_hull_meV_per_atom": 0, "magnetic_order": "none"}, "notes_on_the_results": {"notes": ["Within 1.5 eV of the Fermi level the density of states, per eV and atom and averaged over about 0.1 eV, is highest (1.08) at +1.40 eV. Within 1.5 eV of the Fermi level it is lowest (0.49) at +0.35 eV."]}, "run_times": {"this_property": ["Our DFT code, r²SCAN single point with density of states (6 atoms, 507 k-points, 3,174-point k-mesh for the density of states): 41 s on 4 vCPUs (AMD EPYC)."]}}